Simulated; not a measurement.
{"formula": "Rb3K3Se4S2", "space_group": "P-62m", "property": "band gap", "method": {"name": "HSE06, without phonons or spin–orbit coupling, but for the values that name the coupling", "program": "dft", "known_error": "In our tests on 150 semiconductors to which it gave 1 to 4 eV, HSE06 missed the measured gap by 0.3 eV on average, and was up to about 1 eV too narrow in ionic ones."}, "notes": ["The change that spin–orbit coupling makes to the gap is from HSE06 made self-consistent with it.", "In our tests on 16 gaps under 4 eV, HSE06 with the coupling was 0.2 eV narrower than measured on average, and it can be 1 eV narrower in an ionic crystal."], "values": {"band_gap_eV": 1.87, "gap_type": "indirect", "valence_top_at": "Γ", "conduction_bottom_at": "A", "least_direct_gap_eV": 2.2, "least_direct_gap_at": "A", "band_gap_with_spin_orbit_eV": 1.75, "least_direct_gap_with_spin_orbit_eV": 2.09}, "structure": {"cell": {"a": 8.868, "c": 6.12}, "sites": [["Rb", "3f", 0.3493, 0, 0], ["K", "3g", 0.699, 0, 0.5], ["Se", "4h", "1/3", "2/3", 0.3037], ["S", "2e", 0, 0, 0.1748]], "relaxed_in": "r²SCAN+rVV10", "starting_structure": "a calculated one from the Open Quantum Materials Database"}, "ground_state": {"method": "r²SCAN+rVV10", "program": "dft", "energy_above_hull_meV_per_atom": 13, "band_gap_eV": 1.18, "magnetic_order": "none"}, "run_times": {"this_property": ["HSE06 single point with band energies, 2 runs (12 atoms, bands at 4 k-points): 19 s (12 k-points) and 37 s (45 k-points) on 16 vCPUs.", "r²SCAN+SOC single point with band energies (12 atoms, 36 k-points, with a search for the band edges over many further k-points): 19 s on 16 vCPUs (AMD EPYC).", "HSE06+SOC single point with band energies (12 atoms, 12 k-points, bands at 1 k-point): 51 s on 32 vCPUs (Intel Xeon).", "r²SCAN single point, 2 runs (12 atoms): 15 s (36 k-points) and 18 s (150 k-points) on 4 vCPUs (AMD EPYC).", "r²SCAN single point with band energies (12 atoms, 36 k-points, bands at 44 k-points): 10 s on 16 vCPUs (AMD EPYC).", "r²SCAN single point with band energies (12 atoms, 36 k-points, bands at 12 k-points): 14 s on 4 vCPUs (AMD EPYC).", "Together these used 53 vCPU-minutes."]}}